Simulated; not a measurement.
{"formula": "Ca5Zn4Sn", "space_group": "P4/mmm", "property": "orbital make-up of the electronic states", "method": {"name": "r²SCAN, with Löwdin's projections of the states", "program": "our DFT code", "known_error": "In our tests on 61 crystals, our DFT code and VASP agreed within 0.05 eV on a centre and 1 point on a share nine times in ten, but another choice of orbitals often changes a share by 10 to 60% of itself, and typically moves a centre by 0.1 eV, or by 0.3 for an early metal's d and 0.7 for a metal's p."}, "notes": ["Our DFT code projects the states on free atoms' orbitals, made orthogonal by Löwdin's method, and our own script averages over energy, so counts and shares are approximate.", "A shell's centre is the mean energy of the middle 80% of its filled states, over all its element's atoms, and its marks are the means around their 10% and 90% points. Its count includes its share of the bonds, so a formally empty shell has one too.", "In our tests against measurement (in arXiv:1505.05245 and arXiv:2007.11150), r²SCAN put the d states of Zn and Cd 1.6 to 3.2 eV too high.", "Energies are from the Fermi level, and states are counted down to −17 eV. A shell may have gaps between its marks, so its centre is a mean and needn't be a level. Weight in a distant band can pull a mark far out, and the centre too.", "Densities of states are of both spins, and are converged to about 5%, except beside narrow peaks and in dips. Those at the Fermi level are averaged over about 0.1 eV, so beside a steep edge they take in its tail.", "The empty d shell of Ca is projected on for the shares, and not for the counts.", "The d shell of Ca is wide enough to take in part of the neighbours' states, so its weight at the Fermi level can be too high.", "These states are calculated without spin–orbit coupling, which would split Sn 5p."], "caution": "Some of these results are doubtful; see the notes after them.", "structure": {"cell": {"a": 3.667, "c": 18.682}, "sites": [["Ca", "1a", 0, 0, 0], ["Ca", "2g", 0, 0, 0.1951], ["Ca", "2g", 0, 0, 0.3893], ["Zn", "2h", 0.5, 0.5, 0.0969], ["Zn", "2h", 0.5, 0.5, 0.2894], ["Sn", "1d", 0.5, 0.5, 0.5]], "relaxed_in": "r²SCAN", "starting_structure": "a calculated one from the Alexandria database"}, "values": {"filled_shells": {"Zn 3d": {"electrons_per_atom": 10.0, "centre_eV": -7.17, "lower_mark_eV": -7.3, "upper_mark_eV": -7.1}, "Sn 5s": {"electrons_per_atom": 1.8, "centre_eV": -7.1, "lower_mark_eV": -8.4, "upper_mark_eV": -3.6}, "Sn 5p": {"electrons_per_atom": 3.6, "centre_eV": -1.93, "lower_mark_eV": -4.0, "upper_mark_eV": -0.6}}, "states_at_the_fermi_level_per_eV_per_atom": 0.58, "mean_states_per_eV_per_atom_in_ranges_from_the_fermi_level": {"−1.5 to 0 eV": 0.56, "−0.3 to 0 eV": 0.68, "0 to 0.3 eV": 0.47, "0 to 1.5 eV": 0.47}, "shares_at_the_fermi_level_percent": {"Ca 3d": 47, "Sn 5p": 9, "Sn 5s": 1, "the rest": 43}, "states_at_the_fermi_level_per_eV_per_atom_of_its_element": {"Ca 3d": 0.54, "Zn 3d": 0.005, "Sn 5s": 0.043, "Sn 5p": 0.52}}, "ground_state": {"method": "r²SCAN", "program": "our DFT code", "energy_above_hull_meV_per_atom": 100, "magnetic_order": "none"}, "notes_on_the_results": {"notes": ["Within 1.5 eV of the Fermi level the density of states, per eV and atom and averaged over about 0.1 eV, is highest (0.72) at −0.55 eV. Within 1.5 eV of the Fermi level it is lowest (0.39) at the lower end of that range.", "The rest of the states lies in shells that aren't named, such as most elements' outer s, or in no orbital, as between the atoms. At the Fermi level it is so large that the named shells are a poor description. Most metals' empty p shells aren't projected on, so their neighbours' counts and shares take in part of that weight."]}, "run_times": {"this_property": ["Our DFT code, r²SCAN single point with density of states, 2 runs (10 atoms, 300 k-points, 1,296-point k-mesh for the density of states): 18 to 24 s each on 16 vCPUs (AMD EPYC).", "Of these, the runs added for the analysis of the shells (methods run: r²SCAN) used 4.8 vCPU-minutes.", "Of these, the runs added for the analysis of the Fermi level (methods run: r²SCAN) used 6.4 vCPU-minutes.", "A calculation may also rest on runs that weren't added for it."]}}